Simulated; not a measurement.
{"formula": "Rb2BiWO4(PO4)", "space_group": "Ibca", "property": "relaxed structure and formation energy", "method": {"name": "r²SCAN", "program": "dft", "known_error": "On oxides and halides in our tests, it missed measured formation enthalpies by 0.07 eV per atom and volumes by 1% on average. Its competing phases and elements may have used any of our builds. Put on one zero, their energies agreed within 0.13 meV per atom in nine of ten, but about one magnetic run in fifty ended in another state."}, "notes": ["A learned potential took the relaxation's first steps, and DFT finished it. No distortion of lower symmetry was looked for, except any that an order of spins or orbitals brings, so the crystal may be unstable against one.", "The values with spin–orbit coupling rest on a further run, with no atom moved. All the others leave it out. In our tests on four compounds of Pb, formation energies lay 0.12 eV per atom below measured enthalpies on average without the coupling, and 0.03 below with it.", "The hull is built from a list of measured and predicted phases of these elements, in the same method. Most of those were relaxed by a learned potential and then loosely by DFT, which in a few left the potential's cell as it was.", "In our tests the cohesive energies of 22 transition metals missed by 0.4 eV per atom on average, and a compound carries its elements' errors in proportion.", "Without spin–orbit coupling, which lowers free atoms of Tl, Pb, Bi and Po, the cohesive energy is too high.", "A label such as O1 counts that element's sites, in the structure's order.", "Our list of phases has no other structure of this formula, so none was compared.", "With spin–orbit coupling a gap in r²SCAN is usually too narrow, so it needn't be nearer the real one than the gap without."], "caution": "Some of these results are doubtful; see the notes after them.", "structure": {"cell": {"a": 7.1, "b": 12.523, "c": 20.531}, "sites": [["Rb", "16f", 0.0342, 0.082, 0.1575], ["Bi", "8d", 0.25, 0.3319, 0], ["W", "8e", 0, 0.25, 0.3371], ["P", "8d", 0.25, 0.073, 0], ["O", "16f", 0.0618, 0.1392, 0.7881], ["O", "16f", 0.0813, 0.15, 0.0099], ["O", "16f", 0.2017, 0.2166, 0.3859], ["O", "16f", 0.2245, 0.0007, 0.5593]], "relaxed_in": "r²SCAN", "before_relaxation": {"source": "a calculated one from the Materials Project", "space_group": "Ibca", "cell": {"a": 7.183, "b": 12.682, "c": 20.848}, "sites": [["Rb", "16f", 0.0338, 0.0818, 0.1576], ["Bi", "8d", 0.25, 0.3341, 0], ["W", "8e", 0, 0.25, 0.3372], ["P", "8d", 0.25, 0.0733, 0], ["O", "16f", 0.0648, 0.139, 0.7877], ["O", "16f", 0.0818, 0.1498, 0.0098], ["O", "16f", 0.2025, 0.2145, 0.3863], ["O", "16f", 0.2254, 0.0009, 0.5587]]}}, "values": {"formation_energy_eV_per_atom": -2.26, "energy_above_hull_meV_per_atom": 0, "cohesive_energy_eV_per_atom": 5.17, "band_gap_eV": 4.44, "gap_is_direct": false, "least_direct_gap_eV": 4.63, "density_g_per_cm3": 5.26, "volume_Å3_per_atom": 17.55, "magnetic_order": "none", "formation_energy_with_spin_orbit_eV_per_atom": -2.212, "band_gap_with_spin_orbit_eV": 3.9, "least_direct_gap_with_spin_orbit_eV": 4.0, "dimensions_of_bonding": 3, "is_polar": false, "nearest_neighbours_Å": {"P–O": 1.54, "W–O": 1.77, "Bi–O": 2.37, "Rb–O": 2.84}, "neighbours": {"Rb": "8 O at 2.84 to 3.27 Å", "Bi": "8 O at 2.37 to 2.58 Å", "W": "4 O (2 at 1.77 and 2 at 1.80 Å) [WO₄ tetrahedron]", "P": "4 O (2 at 1.54 and 2 at 1.55 Å)", "O1": "1 W at 1.77 Å and 3 Rb (1 at 2.86, 1 at 3.06 and 1 at 3.16 Å)", "O2": "1 P at 1.55 Å, 2 Bi at 2.37 and 2.58 Å and 1 Rb at 3.17 Å", "O3": "1 W at 1.80 Å, 1 Bi at 2.44 Å (W–O–Bi 135°) and 2 Rb at 3.03 and 3.27 Å", "O4": "1 P at 1.54 Å, 1 Bi at 2.43 Å (P–O–Bi 96°) and 2 Rb at 2.84 and 2.91 Å"}, "shortest_distances_of_other_pairs_Å": {"Rb–P": 3.58, "Rb–W": 3.92, "Bi–W": 3.92, "Rb–Bi": 3.96}, "lowest_mixture_of_other_formulas": [{"formula": "Rb3Bi5(PO4)6", "space_group": "C2/c", "share_of_atoms": 0.487, "formation_energy_eV_per_atom": -2.173, "structure_is_by_analogy": true}, {"formula": "Rb2WO4", "space_group": "C2/m", "share_of_atoms": 0.359, "formation_energy_eV_per_atom": -2.364, "structure_is_from": "the Materials Project"}, {"formula": "RbBiW2O8", "space_group": "C2/c", "share_of_atoms": 0.154, "formation_energy_eV_per_atom": -2.192, "structure_is_by_analogy": true}], "energy_above_that_mixture_meV_per_atom": -16}, "notes_on_the_results": {"notes": ["Through its 8 O, Bi shares edges with 2 Bi and 2 P, and corners with 2 W and 2 P. Through its 4 O, W shares corners with 2 Bi. Through its 4 O, P shares edges with 2 Bi, and corners with 2 Bi. That count leaves out Rb.", "The formation energy is relative to bcc Rb, rhombohedral Bi, bcc W, black P (measured enthalpies usually start from red P or else from white P, which lies higher) and O₂ molecules.", "The relaxed crystal is itself among the listed phases, one from the Materials Project, and the Materials Project or the COD lists a sample in its space group.", "No moments survive from a start with parallel spins.", "The band gap is indirect, from a point near k = (0.45, 0.03, 0.05) to Γ. The least direct gap lies at Γ. Here k is in the reciprocal axes of the conventional cell.", "Its band edges weren't searched for again with spin–orbit coupling, so its gap with that may be too wide.", "Without spin–orbit coupling, a wide gap in r²SCAN of an oxide of Bi is typically within about 10% of the measured edge of absorption."]}, "run_times": {"relaxation_and_ground_state": ["The learned potential PET-MAD, first guess at the structure, which DFT may not use (52 atoms): 18 s on 4 vCPUs (AMD EPYC).", "r²SCAN single point, 2 runs (52 atoms): 18 s (16 k-points, spin-polarised) and 20 s (48 k-points) on 16 vCPUs (AMD EPYC).", "r²SCAN single point (52 atoms, 9 k-points): 21 s on 4 vCPUs (AMD EPYC).", "r²SCAN relaxation (52 atoms, 16 k-points, 5 steps): 19 s on 16 vCPUs (AMD EPYC).", "r²SCAN single point with band energies, 3 runs (52 atoms, 16 k-points): from 20 s (bands at 17 k-points) to 34 s (bands at 36 k-points) on 16 vCPUs (AMD EPYC), summing to 77 s.", "r²SCAN+SOC single point with band energies (52 atoms, 9 k-points, bands at 11 k-points): 35 s on 16 vCPUs (AMD EPYC).", "Together these used 48 vCPU-minutes."]}}